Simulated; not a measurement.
{"formula": "Cs2HgPdCl6", "space_group": "I4/mmm", "property": "refractive index and optical absorption", "method": {"name": "r²SCAN+rVV10 by independent particles, moved to HSE06's gap, without excitons, local fields, phonons or spin–orbit coupling", "program": "dft", "known_error": "In our tests on 54 crystals with direct gaps over 1.2 eV, it missed the refractive index measured below the gap by 3% on average, while Abbe numbers were about a quarter too high, and absorption near the edge was often only half the measured."}, "notes": ["If p, d or f levels of Hg form a band edge, spin–orbit coupling mixes them, which can shrink the spread between polarisations.", "The onsets share the error of HSE06's gap. We have no test on such crystals, and in our tests on nine compounds of Pd, Pt or Ir without moments, none an oxide, fluoride or chloride, HSE06 missed the measured gap by 0.3 eV on average, either way.", "Coordinates of k are in the reciprocal axes of the conventional cell.", "The remaining notes are on the crystal's structure and ground state.", "In our tests on compounds of Rh, Ir, Pd, Pt or Au with oxygen or a halogen, the gap in r²SCAN+rVV10 was typically 30 to 50% narrower than HSE06's, which may itself be too wide."], "values": {"refractive_index_at_long_wavelengths": 2.09, "electronic_permittivity": 4.37, "refractive_index_at_589_nm": 2.4, "refractive_index_at_589_nm_by_polarisation": {"across c": 2.23, "along c": 2.7}, "birefringence_at_long_wavelengths": 0.171, "birefringence_at_589_nm": 0.473, "abbe_number": null, "onset_of_direct_absorption_at_1_per_μm_eV": 2.41, "onset_above_band_gap_eV": 0.25, "onset_of_direct_absorption_at_10_per_μm_eV": 2.43, "direct_absorption_at_589_nm_per_μm": 0, "efficiency_of_an_ideal_solar_cell_0.5_μm_thick_by_direct_absorption_percent": 12.6}, "structure": {"cell": {"a": 7.387, "c": 10.592}, "sites": [["Cs", "4d", 0, 0.5, 0.25], ["Hg", "2a", 0, 0, 0], ["Pd", "2b", 0, 0, 0.5], ["Cl", "4e", 0, 0, 0.2225], ["Cl", "8h", 0.2775, 0.2775, 0]], "relaxed_in": "r²SCAN+rVV10", "starting_structure": "a measured one from the Crystallography Open Database"}, "ground_state": {"method": "r²SCAN+rVV10", "program": "dft", "energy_above_hull_meV_per_atom": 0, "magnetic_order": "none"}, "notes_on_the_results": {"notes": ["Every transition is moved up by 1.13 eV, which makes the least direct gap 2.41 eV, as in HSE06. The band gap in HSE06 is 2.16 eV, and without phonons nothing is absorbed between the two.", "The transition across r²SCAN+rVV10's least direct gap, at the zone-boundary point k = (0.5, 0.5, 0.5), is allowed: its Kane energy 2|p|²/m is 1.82 eV, as a mean over polarisations (0.00 across c and 5.5 along c).", "Some polarisation reaches 1 per μm at 2.41 eV, and at 2.58 eV all of them do, a spread of 0.17 eV. By axis, it is first reached at 2.58 eV across c and 2.41 eV along c.", "Up to 9 eV, the mean ε₂, smoothed, has 5 peaks, of which the lowest in energy and the most prominent are 4.6 at 2.7 eV, 5.6 at 4.2 eV, 2.8 at 5.3 eV and 2.9 at 8.5 eV.", "The mean index rises by 0.3988 from 656 to 486 nm, for an Abbe number of 3.5, which doesn't count, since the crystal absorbs at or near those wavelengths.", "Sunlight (AM1.5G) offers 11.4 mA/cm² above the band gap of 2.16 eV, of which a film 500 nm thick on a mirror, with no reflection at its front, absorbs 7.4 by direct transitions. With only the radiative loss of a perfect absorber with that gap, a film's efficiency would be 12.6%."]}, "run_times": {"this_property": ["HSE06 single point with band energies (10 atoms, 75 k-points, bands at 6 k-points): 26 s on 16 vCPUs (AMD EPYC).", "r²SCAN+rVV10 single point with independent-particle optics, 2 runs (10 atoms, 75 k-points): 23 s (1 k-point for the optics, 22 empty bands) and 3.0 min (57 empty bands) on 4 vCPUs (AMD EPYC).", "Together these used 21 vCPU-minutes."]}}